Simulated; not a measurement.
{"formula": "Y6CuAl2", "space_group": "P4_2/mnm", "property": "orbital make-up of the electronic states", "method": {"name": "r²SCAN, with Löwdin's projections of the states", "program": "our DFT code", "known_error": "In our tests on 61 crystals, our DFT code and VASP agreed within 0.05 eV on a centre and 1 point on a share nine times in ten, but another choice of orbitals often changes a share by 10 to 60% of itself, and typically moves a centre by 0.1 eV, or by 0.3 for an early metal's d and 0.7 for a metal's p."}, "notes": ["Our DFT code projects the states on free atoms' orbitals, made orthogonal by Löwdin's method, and our own script averages over energy, so counts and shares are approximate.", "A shell's centre is the mean energy of the middle 80% of its filled states, over all its element's atoms, and its marks are the means around their 10% and 90% points. Its count includes its share of the bonds, so a formally empty shell has one too.", "Energies are from the Fermi level, and states are counted down to −12 eV, or −17 for Y 4d and Al 3p. A shell may have gaps between its marks, so its centre is a mean and needn't be a level. Weight in a distant band can pull a mark far out, and the centre too.", "Densities of states are of both spins, and are converged to about 5%, except beside narrow peaks and in dips. Those at the Fermi level are averaged over about 0.1 eV, so beside a steep edge they take in its tail.", "The rest of the states lies in shells that aren't named, such as most elements' outer s, or in no orbital, as between the atoms. Most metals' empty p shells aren't projected on, so their neighbours' counts and shares take in part of that weight.", "The d shell of Y is wide enough to take in part of the neighbours' states, so its weight in the filled states and at the Fermi level can be too high."], "structure": {"cell": {"a": 9.742, "c": 4.987}, "sites": [["Y", "4f", 0.3837, 0.3837, 0], ["Y", "8i", 0.0281, 0.3028, 0], ["Cu", "2a", 0, 0, 0], ["Al", "4g", 0.293, 0.707, 0]], "relaxed_in": "r²SCAN", "starting_structure": "a calculated one from the Alexandria database"}, "values": {"filled_shells": {"Y 4d": {"electrons_per_atom": 2.1, "centre_eV": -1.39, "lower_mark_eV": -3.9, "upper_mark_eV": -0.2}, "Cu 3d": {"electrons_per_atom": 9.7, "centre_eV": -3.21, "lower_mark_eV": -3.4, "upper_mark_eV": -2.8}, "Al 3p": {"electrons_per_atom": 2.5, "centre_eV": -1.73, "lower_mark_eV": -3.4, "upper_mark_eV": -0.5}}, "states_at_the_fermi_level_per_eV_per_atom": 0.91, "mean_states_per_eV_per_atom_in_ranges_from_the_fermi_level": {"−1.5 to 0 eV": 0.81, "−0.3 to 0 eV": 1.01, "0 to 0.3 eV": 0.67, "0 to 1.5 eV": 1.04}, "shares_at_the_fermi_level_percent": {"Y 4d": 80, "Al 3p": 7, "Cu 3d": 3, "the rest": 10}, "states_at_the_fermi_level_per_eV_per_atom_of_its_element": {"Y 4d": 1.1, "Cu 3d": 0.22, "Al 3p": 0.28}}, "ground_state": {"method": "r²SCAN", "program": "our DFT code", "energy_above_hull_meV_per_atom": 45, "magnetic_order": "none"}, "notes_on_the_results": {"notes": ["Within 1.5 eV of the Fermi level the density of states, per eV and atom and averaged over about 0.1 eV, is highest (1.52) at +0.60 eV. It stays above half of that from +0.23 to +1.48 eV. Within 1.5 eV of the Fermi level it is lowest (0.56) at +0.15 eV."]}, "run_times": {"this_property": ["Our DFT code, r²SCAN single point with density of states (18 atoms, 112 k-points, 637-point k-mesh for the density of states): 37 s on 16 vCPUs (AMD EPYC)."]}}